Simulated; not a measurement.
{"material": "amorphous SiO₂/largely crystalline HfO₂ with an oxide layer of 75% Lu and 25% Rb", "family": "dipole layers between amorphous silica and largely crystalline hafnia", "design": {"dopant": "Rb", "codopant": "Lu", "share": 75}, "added_cations_1e14_per_cm2": {"Lu": 5.44, "Rb": 1.81}, "method": "Learned potentials made this structure. NEP89 quenched the two films, and PET-MAD relaxed them, and then, with every mass set to 25 u, melted the middle of the stack at 5000 K, held it at 3200 K for 4.5 ps, cooled it to 1400 K in 9 ps and then to 100 K, and relaxed it. r²SCAN at 500 eV (PAW, Γ point, dipole correction) then relaxed it for up to 12 steps, towards 0.12 eV/Å. Atoms tagged 0 stayed where the potentials put them, and those tagged 2 moved as one body. The undoped stacks' and crystalline oxides' values were calculated beforehand in the DFT code, with the same PAW files. A threshold shift is the vacuum step of a blank, which is the same stack with a layer of HfO₂, less this stack's.", "check_against_measurements": "This method missed its check: for six elements, differences between mean shifts were 0.32 V off, where 0.25 was allowed and predicting no change gives 0.44. That supports a large change's direction, and not its size. The other quantities are unchecked. No measured shift was compared for Lu. No measured shift was compared for Rb.", "limits": "There is no silicon channel, gate metal or fixed charge, and the layer was put at the interface by hand. The potentials have no explicit long-range electrostatics. PET-MAD's energies favour large dipoles more than r²SCAN's do, so it probably exaggerates differences between layers. The slab's free faces can set its gap. The melt's height is fixed by an assumed volume for each oxide, which the added thickness mostly repeats.", "note": "This is one small glass. Its step scatters from glass to glass by 0.6 to 1.2 V, depending on the layer, so only the mean of many is a prediction. A state's shares are as the DFT code divides it among the atoms, and another division would give other shares.", "zero_of_the_shifts": "The blank only adds HfO₂ to HfO₂, which should shift nothing, yet its vacuum step lies 0.26 ± 0.05 V from that of the stack with no layer, for an unknown cause. So the zero of these shifts is unsure by about that much, and those from the blank were mostly more negative than the measured ones.", "threshold_shift_of_all_cells_V": {"mean": -0.663, "standard_error": 0.092, "cells": 127, "mean_from_the_stack_with_no_layer": -0.401}, "r2SCAN": {"vacuum_step_hafnia_less_silica_eV": -1.713, "slab_gap_eV": 3.766, "highest_filled_state_shares": {"O": 0.81, "Si": 0.0, "Hf": 0.01, "Lu": 0.17, "Rb": 0.01}, "lowest_empty_state_shares": {"O": 0.4, "Si": 0.0, "Hf": 0.6, "Lu": 0.0, "Rb": 0.0}, "threshold_shift_V": 0.22, "largest_force_left_eV_per_angstrom": 0.098, "dopants": {"Lu": {"effective_coordination_number": 5.07, "oxygen_bond_angstrom": 2.179, "share_of_its_oxygens_on_Si": 0.17, "share_of_its_oxygens_on_Hf": 0.78}, "Rb": {"effective_coordination_number": 4.7, "oxygen_bond_angstrom": 2.971, "share_of_its_oxygens_on_Si": 0.22, "share_of_its_oxygens_on_Hf": 0.67}}, "Si_O_Si_bridges": 46, "oxygens_on_one_Si": 4, "O_O_bonds": 0}, "HSE06_on_that_structure": {"vacuum_step_hafnia_less_silica_eV": -1.863, "slab_gap_eV": 4.882}, "structure_from_the_learned_potentials": {"cell_angstrom": [10.5, 10.5, 29.0], "elements": "O Si Si O O Si Si O O Si O O Si O O O O O Si O O O O O O O O O Si O O Si O O O Si Si O O O Si O O O Si O O Si O O Si Si Si O Si O O O O Si O O Si Si Si O Si Si O O O O Hf Hf O Hf Hf O O O Hf Hf O O O O O O O O O O Hf O O O Hf Hf Hf O O O O O O Hf O Hf O O O O O O O O O Hf Hf Hf O O O Hf O O O Hf O O Hf Hf Hf O O Hf O O Hf O O Hf O Hf Lu Lu Rb O O Lu O Lu O O O O Rb O Lu O Lu O", "tags": "100010111110100100110000101010101110111100001000010111000110101000100110121112112212122212122221121221112221121211222221211111121211212222111122111111111111111111", "positions_angstrom": [[10.16, 0.006, 9.912], [2.773, 7.508, 5.973], [5.548, 6.995, 6.777], [3.584, 1.217, 7.718], [3.983, 4.413, 9.946], [3.217, 6.475, 8.483], [10.418, 4.946, 10.459], [2.435, 2.245, 9.613], [3.807, 10.481, 10.106], [4.334, 10.05, 11.576], [8.272, 2.521, 9.095], [2.497, 7.604, 7.572], [1.834, 0.317, 13.391], [8.548, 8.969, 5.815], [0.393, 4.509, 6.552], [10.09, 8.695, 11.943], [6.854, 7.806, 7.289], [10.115, 5.268, 8.915], [3.748, 1.359, 9.282], [3.317, 0.026, 12.747], [9.142, 8.653, 8.385], [6.147, 5.694, 6.015], [2.276, 0.732, 5.586], [8.913, 0.657, 7.352], [1.364, 4.307, 10.733], [10.33, 0.14, 5.208], [0.693, 0.504, 12.245], [8.212, 4.478, 7.259], [9.982, 10.244, 11.523], [4.796, 1.503, 5.436], [9.225, 4.016, 11.046], [2.027, 4.667, 6.505], [3.133, 6.768, 10.068], [8.502, 0.128, 12.046], [5.123, 2.157, 9.678], [0.05, 9.358, 8.806], [5.351, 3.76, 9.436], [4.504, 8.459, 11.594], [5.815, 0.137, 11.929], [2.019, 7.745, 12.073], [6.69, 4.342, 6.716], [7.545, 0.778, 5.092], [4.416, 7.71, 5.821], [2.776, 3.269, 6.096], [7.186, 0.662, 11.27], [5.593, 3.934, 7.858], [2.401, 5.958, 5.537], [9.656, 5.201, 7.367], [9.346, 6.672, 6.756], [7.326, 2.26, 11.549], [8.824, 0.057, 5.82], [2.752, 3.508, 10.57], [0.651, 7.719, 11.23], [0.862, 8.262, 9.7], [1.202, 10.078, 5.913], [2.55, 5.073, 7.994], [4.798, 6.534, 8.137], [10.402, 6.305, 11.284], [3.324, 2.937, 11.916], [6.364, 1.635, 5.849], [6.672, 4.331, 10.187], [6.475, 1.238, 7.431], [7.903, 3.314, 10.468], [3.366, 1.736, 6.202], [7.773, 1.135, 8.414], [0.888, 9.844, 7.504], [3.492, 7.176, 11.618], [8.456, 7.984, 7.081], [6.737, 3.186, 5.604], [4.118, 6.19, 12.705], [7.308, 0.238, 9.696], [1.851, 8.677, 5.32], [4.622, 3.236, 19.859], [4.559, 2.25, 23.482], [10.014, 0.425, 16.436], [8.023, 3.299, 19.733], [1.028, 8.657, 19.841], [2.808, 1.102, 23.907], [1.159, 4.919, 18.267], [2.416, 3.67, 16.093], [2.806, 10.167, 22.379], [6.311, 10.166, 22.377], [2.877, 1.034, 16.548], [4.558, 3.503, 21.901], [4.893, 6.888, 18.922], [6.31, 8.793, 23.847], [9.809, 8.792, 23.859], [8.069, 8.755, 21.896], [7.659, 7.1, 18.614], [2.806, 6.354, 23.908], [6.291, 9.536, 20.195], [4.558, 0.778, 22.092], [9.806, 4.912, 22.383], [8.058, 6.031, 22.088], [6.309, 1.101, 23.906], [2.796, 9.915, 20.257], [8.156, 8.628, 19.753], [4.558, 7.5, 23.479], [3.08, 5.821, 18.49], [1.05, 8.754, 21.896], [8.061, 3.505, 21.899], [8.045, 9.891, 18.233], [9.957, 7.491, 19.687], [4.524, 1.821, 18.408], [1.057, 0.782, 22.09], [2.805, 4.914, 22.386], [4.557, 6.028, 22.093], [1.007, 3.37, 19.757], [4.592, 4.37, 18.062], [6.31, 3.542, 23.854], [2.72, 2.196, 19.989], [8.06, 0.781, 22.087], [6.007, 1.241, 16.399], [2.93, 6.428, 16.596], [1.057, 3.503, 21.903], [2.804, 8.794, 23.847], [6.308, 6.353, 23.906], [8.06, 2.248, 23.481], [6.308, 4.915, 22.383], [6.307, 5.73, 17.989], [4.559, 8.753, 21.896], [5.933, 6.192, 16.151], [2.564, 7.444, 19.564], [2.786, 0.722, 18.513], [6.369, 2.038, 19.953], [9.788, 2.202, 19.979], [9.767, 4.687, 20.203], [8.06, 7.5, 23.479], [1.177, 9.686, 18.123], [9.804, 3.54, 23.857], [9.676, 0.764, 18.448], [6.347, 0.728, 18.251], [1.055, 7.501, 23.48], [2.907, 4.676, 20.243], [9.805, 6.349, 23.908], [9.808, 10.162, 22.381], [9.808, 1.097, 23.908], [1.056, 6.029, 22.092], [4.442, 8.63, 19.763], [6.281, 4.621, 20.201], [10.497, 6.994, 16.59], [1.128, 5.319, 15.951], [2.808, 3.543, 23.858], [1.057, 2.248, 23.485], [4.328, 2.663, 16.413], [4.264, 5.933, 14.856], [4.614, 9.556, 15.301], [1.96, 5.518, 14.206], [4.639, 3.885, 14.666], [0.488, 9.064, 16.157], [10.275, 3.89, 15.796], [9.592, 5.907, 18.341], [4.514, 9.826, 18.213], [0.974, 1.911, 18.216], [8.086, 1.918, 18.125], [1.809, 1.785, 14.08], [7.812, 2.884, 14.96], [7.948, 4.521, 18.068], [2.767, 3.646, 13.713], [1.537, 9.684, 14.499], [0.94, 2.094, 16.025], [9.818, 9.988, 20.189]]}, "structure_after_r2SCAN": {"cell_angstrom": [10.5, 10.5, 29.0], "elements": "O Si Si O O Si Si O O Si O O Si O O O O O Si O O O O O O O O O Si O O Si O O O Si Si O O O Si O O O Si O O Si O O Si Si Si O Si O O O O Si O O Si Si Si O Si Si O O O O Hf Hf O Hf Hf O O O Hf Hf O O O O O O O O O O Hf O O O Hf Hf Hf O O O O O O Hf O Hf O O O O O O O O O Hf Hf Hf O O O Hf O O O Hf O O Hf Hf Hf O O Hf O O Hf O O Hf O Hf Lu Lu Rb O O Lu O Lu O O O O Rb O Lu O Lu O", "tags": "100010111110100100110000101010101110111100001000010111000110101000100110121112112212122212122221121221112221121211222221211111121211212222111122111111111111111111", "positions_angstrom": [[10.164, 0.021, 9.904], [2.773, 7.508, 5.973], [5.548, 6.995, 6.777], [3.584, 1.217, 7.718], [4.013, 4.476, 9.967], [3.217, 6.475, 8.483], [10.41, 4.979, 10.464], [2.442, 2.358, 9.613], [3.712, 10.567, 10.158], [4.238, 10.149, 11.635], [8.283, 2.518, 9.086], [2.497, 7.604, 7.572], [1.744, 0.539, 13.432], [8.548, 8.969, 5.815], [0.393, 4.509, 6.552], [10.068, 8.761, 11.95], [6.854, 7.806, 7.289], [10.115, 5.268, 8.915], [3.718, 1.418, 9.286], [3.231, 0.166, 12.812], [9.142, 8.653, 8.385], [6.147, 5.694, 6.015], [2.276, 0.732, 5.586], [8.913, 0.657, 7.352], [1.391, 4.433, 10.782], [10.33, 0.14, 5.208], [0.615, 0.626, 12.261], [8.212, 4.478, 7.259], [9.951, 10.304, 11.519], [4.796, 1.503, 5.436], [9.253, 3.997, 11.035], [2.027, 4.667, 6.505], [3.136, 6.821, 10.063], [8.455, 0.143, 12.028], [5.105, 2.195, 9.686], [0.05, 9.358, 8.806], [5.361, 3.792, 9.441], [4.384, 8.553, 11.68], [5.747, 0.207, 11.928], [1.942, 7.752, 12.073], [6.69, 4.342, 6.716], [7.545, 0.778, 5.092], [4.416, 7.71, 5.821], [2.776, 3.269, 6.096], [7.136, 0.69, 11.267], [5.593, 3.934, 7.858], [2.401, 5.958, 5.537], [9.656, 5.201, 7.367], [9.346, 6.672, 6.756], [7.302, 2.287, 11.525], [8.824, 0.057, 5.82], [2.768, 3.596, 10.602], [0.582, 7.747, 11.23], [0.84, 8.256, 9.7], [1.202, 10.078, 5.913], [2.55, 5.073, 7.994], [4.798, 6.534, 8.137], [10.292, 6.349, 11.274], [3.298, 3.045, 11.974], [6.364, 1.635, 5.849], [6.704, 4.355, 10.16], [6.475, 1.238, 7.431], [7.918, 3.322, 10.453], [3.366, 1.736, 6.202], [7.773, 1.135, 8.414], [0.888, 9.844, 7.504], [3.425, 7.23, 11.626], [8.456, 7.984, 7.081], [6.737, 3.186, 5.604], [4.003, 6.21, 12.714], [7.277, 0.254, 9.695], [1.851, 8.677, 5.32], [4.376, 3.617, 19.974], [4.316, 2.63, 23.595], [9.819, 0.744, 16.525], [7.801, 3.679, 19.845], [0.788, 9.036, 19.958], [2.565, 1.482, 24.019], [0.932, 5.271, 18.348], [2.201, 3.978, 16.159], [2.563, 10.548, 22.492], [6.068, 10.546, 22.49], [2.665, 1.36, 16.653], [4.315, 3.883, 22.013], [4.648, 7.257, 19.041], [6.068, 9.173, 23.96], [9.566, 9.172, 23.971], [7.826, 9.135, 22.008], [7.417, 7.483, 18.732], [2.563, 6.734, 24.02], [6.05, 9.933, 20.298], [4.316, 1.159, 22.204], [9.563, 5.292, 22.496], [7.815, 6.411, 22.2], [6.066, 1.481, 24.018], [2.553, 10.298, 20.373], [7.919, 9.013, 19.861], [4.315, 7.881, 23.592], [2.839, 6.196, 18.582], [0.807, 9.135, 22.008], [7.818, 3.885, 22.011], [7.819, 10.259, 18.339], [9.72, 7.88, 19.776], [4.283, 2.172, 18.562], [0.814, 1.162, 22.203], [2.562, 5.294, 22.498], [4.314, 6.408, 22.205], [0.77, 3.745, 19.846], [4.353, 4.731, 18.174], [6.067, 3.923, 23.966], [2.46, 2.574, 20.098], [7.818, 1.162, 22.2], [5.786, 1.603, 16.556], [2.732, 6.746, 16.673], [0.814, 3.884, 22.016], [2.561, 9.174, 23.96], [6.065, 6.733, 24.019], [7.818, 2.629, 23.594], [6.065, 5.295, 22.495], [6.072, 6.105, 18.127], [4.316, 9.133, 22.008], [5.733, 6.527, 16.272], [2.314, 7.829, 19.633], [2.532, 1.09, 18.619], [6.14, 2.431, 20.082], [9.568, 2.575, 20.082], [9.53, 5.071, 20.311], [7.817, 7.881, 23.591], [0.955, 10.047, 18.233], [9.561, 3.921, 23.97], [9.448, 1.14, 18.535], [6.114, 1.098, 18.402], [0.812, 7.882, 23.593], [2.67, 5.063, 20.35], [9.562, 6.729, 24.021], [9.566, 10.543, 22.494], [9.565, 1.478, 24.021], [0.813, 6.409, 22.205], [4.194, 9.0, 19.872], [6.044, 5.01, 20.308], [10.304, 7.309, 16.671], [0.938, 5.616, 15.991], [2.565, 3.924, 23.971], [0.814, 2.628, 23.598], [4.098, 3.011, 16.543], [4.089, 6.234, 14.933], [4.469, 9.911, 15.473], [1.82, 5.806, 14.272], [4.466, 4.191, 14.778], [0.316, 9.386, 16.253], [10.087, 4.195, 15.8], [9.374, 6.293, 18.429], [4.268, 10.175, 18.322], [0.736, 2.293, 18.279], [7.855, 2.287, 18.256], [1.7, 2.029, 14.09], [7.488, 3.51, 15.155], [7.722, 4.895, 18.172], [2.654, 3.935, 13.689], [1.405, 9.956, 14.585], [0.74, 2.391, 16.036], [9.584, 10.376, 20.294]]}, "run_times": ["melt and quench of 2 cells with the learned potential PET-MAD, 64 runs (162 atoms): 2,003 to 5,338 s each on 4 vCPUs (AMD EPYC, Intel Xeon).", "r²SCAN relaxation, 128 runs (162 atoms): 145 to 901 s each on 16 vCPUs (AMD EPYC, Intel Xeon).", "HSE06 single point, 4 runs (162 atoms): 586 to 920 s each on 16 vCPUs (AMD EPYC, Intel Xeon)."]}